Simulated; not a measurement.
{"formula": "CsCu2F5", "space_group": "P2_1/c", "property": "altermagnetism and spin splitting", "method": {"name": "r²SCAN+U (U = 3 eV on Cu)", "program": "dft", "known_error": "Its classing of a given order agreed with a second analysis for all 137 antiferromagnets in our tests, and r²SCAN overstated the largest splitting by 40% in the one metal that we set against photoemission (Yang et al., arXiv:2405.12575)."}, "notes": ["The remaining notes are on the crystal's structure and ground state.", "In our tests on five chlorides and bromides, the gap in r²SCAN with a U was up to 1.5 eV too narrow. We have tested no fluoride, whose gap may be several eV too narrow.", "r²SCAN+U can choose the wrong magnetic order, or give one to a crystal that really has none."], "structure": {"cell": {"a": 7.129, "b": 7.395, "c": 11.025, "beta": 122.15}, "sites": [["Cs", "4e", 0.1233, 0.0275, 0.3808], ["Cu", "2a", 0, 0, 0], ["Cu", "2b", 0.5, 0, 0], ["Cu", "4e", 0.4968, 0.2323, 0.7631], ["F", "4e", 0.1892, 0.0278, 0.9281], ["F", "4e", 0.1934, 0.221, 0.1533], ["F", "4e", 0.1988, 0.6761, 0.6469], ["F", "4e", 0.4261, 0.5236, 0.2566], ["F", "4e", 0.4793, 0.7481, 0.5286]], "relaxed_in": "r²SCAN+U (U = 3 eV on Cu)", "starting_structure": "a measured one from the Crystallography Open Database"}, "values": {"is_altermagnet": true, "largest_spin_moment_within_a_sphere_μB": 0.81, "wave_type": "d", "mean_splitting_in_the_top_1_eV_of_filled_states_eV": 0.013, "mean_splitting_in_the_bottom_1_eV_of_empty_states_eV": 0.008, "largest_splitting_in_those_filled_states_eV": 0.104, "is_clearly_below_other_sorts_of_order": true, "best_other_order_less_best_altermagnet_meV_per_magnetic_atom": 2.0}, "ground_state": {"method": "r²SCAN+U", "program": "dft", "energy_above_hull_meV_per_atom": 0, "magnetic_order": "antiferromagnetic"}, "notes_on_the_results": {"notes": ["In the calculated order, spins are parallel out to 3.12 Å, and opposed in all of the Cu2–Cu3 pairs at 3.52 Å and in all of the Cu1–Cu3 pairs at 3.56 Å. An element's sites are numbered as they come in the structure. The real crystal's pattern can be another.", "It is an altermagnet, of d-wave type. No translation or inversion takes one spin's atoms to the other's, but a twofold screw rotation does. So the two spins' bands are split, with a sign that changes across two surfaces through Γ. Of the orders that were searched, the best that isn't an altermagnet lies 2 meV per Cu higher. An order that alternates from cell to cell is no altermagnet. For each of the 7 distinct ways to double the cell, the one that is most like this order was also run, with no atom moved from this order's own relaxed structure. The lowest of those, which alternates across the (010) planes, lies 6.3 meV per Cu higher. The energy that is given for the best other order counts the lowest of the doubled cells too.", "The splittings leave out spin–orbit coupling, and are between each band and the same band of the other spin at its k-point. A mean splitting is over a mesh of 251 k-points that is skewed to keep off the planes where symmetry allows no splitting. The largest splitting found in the top 1 eV of the filled states is 0.10 eV, between −0.55 and −0.45 eV from the valence top, at a point near k = (0.33, 0.2, −0.58). Bands are paired in order of energy, which understates a splitting where they cross. Here k is in the reciprocal axes of the conventional cell."]}, "run_times": {"this_property": ["r²SCAN+U single point with band energies (32 atoms, 90 k-points, bands at 125 k-points, spin-polarised): 1.9 min on 16 vCPUs (AMD EPYC).", "r²SCAN+U single point, 8 runs (spin-polarised): from 46 s (32 atoms, 48 k-points) to 77 s (64 atoms, 24 k-points) on 16 vCPUs (AMD EPYC), summing to 8.4 min.", "Together these used 2.8 vCPU-hours."]}}